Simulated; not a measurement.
{"formula": "TiNb3Fe8", "space_group": "R3m", "property": "orbital make-up of the electronic states", "method": {"name": "r²SCAN, with Löwdin's projections of the states", "program": "our DFT code", "known_error": "In our tests on 61 crystals, our DFT code and VASP agreed within 0.05 eV on a centre and 1 point on a share nine times in ten, but another choice of orbitals often changes a share by 10 to 60% of itself, and typically moves a centre by 0.1 eV, or by 0.3 for an early metal's d and 0.7 for a metal's p."}, "notes": ["Our DFT code projects the states on free atoms' orbitals, made orthogonal by Löwdin's method, and our own script averages over energy, so counts and shares are approximate.", "A shell's centre is the mean energy of the middle 80% of its filled states, over all its element's atoms, and its marks are the means around their 10% and 90% points. Its count includes its share of the bonds, so a formally empty shell has one too.", "Energies are from the Fermi level, and states are counted down to −12 eV, or −17 for Ti 3d and Nb 4d. A shell may have gaps between its marks, so its centre is a mean and needn't be a level. Weight in a distant band can pull a mark far out, and the centre too.", "Densities of states are of both spins, and are converged to about 5%, except beside narrow peaks and in dips. Those at the Fermi level are averaged over about 0.1 eV, so beside a steep edge they take in its tail.", "The rest of the states lies in shells that aren't named, such as most elements' outer s, or in no orbital, as between the atoms. Most metals' empty p shells aren't projected on, so their neighbours' counts and shares take in part of that weight.", "The remaining notes are on the crystal's structure and ground state.", "r²SCAN puts the magnetic metals Cr, Fe and Co too low in energy beside many of their compounds, so one that has been made can seem unstable, most of all where that element is among its competing phases.", "A non-collinear magnetic order, of which none was calculated, may be lower.", "r²SCAN can give a metal moments that are too large, or that the real one lacks, and can choose the wrong order."], "values": {"filled_shells": {"Ti 3d": {"electrons_per_atom": 2.8, "centre_eV": -2.09, "lower_mark_eV": -4.2, "upper_mark_eV": -0.6}, "Nb 4d": {"electrons_per_atom": 4.4, "centre_eV": -2.35, "lower_mark_eV": -4.6, "upper_mark_eV": -0.4}, "Fe 3d": {"electrons_per_atom": 6.7, "centre_eV": -2.69, "lower_mark_eV": -4.5, "upper_mark_eV": -1.0}}, "states_at_the_fermi_level_per_eV_per_atom": 0.88, "mean_states_per_eV_per_atom_in_ranges_from_the_fermi_level": {"−1.5 to 0 eV": 1.04, "−0.3 to 0 eV": 0.89, "0 to 0.3 eV": 0.89, "0 to 1.5 eV": 1.04}, "shares_at_the_fermi_level_percent": {"Fe 3d": 43, "Nb 4d": 38, "Ti 3d": 8, "the rest": 11}, "states_at_the_fermi_level_per_eV_per_atom_of_its_element": {"Ti 3d": 0.85, "Nb 4d": 1.33, "Fe 3d": 0.57}}, "structure": {"cell": {"a": 4.86, "c": 23.848}, "sites": [["Ti", "3a", 0, 0, 0], ["Nb", "3a", 0, 0, 0.1254], ["Nb", "3a", 0, 0, 0.4997], ["Nb", "3a", 0, 0, 0.6245], ["Fe", "3a", 0, 0, 0.3124], ["Fe", "3a", 0, 0, 0.8125], ["Fe", "9b", 0.1663, 0.8337, 0.8964], ["Fe", "9b", 0.1667, 0.8333, 0.3951]], "relaxed_in": "r²SCAN", "starting_structure": "a guess, made by putting other elements into another crystal's structure, and relaxing or resizing it with learned potentials"}, "ground_state": {"method": "r²SCAN", "program": "our DFT code", "energy_above_hull_meV_per_atom": 10, "magnetic_order": "ferrimagnetic"}, "notes_on_the_results": {"notes": ["Within 1.5 eV of the Fermi level the density of states, per eV and atom and averaged over about 0.1 eV, is highest (1.85) at −1.40 eV. Within 1.5 eV of the Fermi level it is lowest (0.38) at −0.65 eV."]}, "run_times": {"this_property": ["Our DFT code, r²SCAN single point with density of states (12 atoms, 9×9×9 k-mesh, 16×16×16 k-mesh for the density of states, spin-polarised): 3.7 min on 16 vCPUs (AMD EPYC)."]}}